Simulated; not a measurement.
{"formula": "AlP", "space_group": "F-43m", "property": "a dopant's or impurity's charge states, levels and formation energy", "of": {"defect": "Mg on Al's site"}, "series": ["Guests on Al's site in AlP (F-43m)", "Mg on Al's site in different crystals"], "results": {"r²SCAN": {"method": {"name": "r²SCAN supercell at one k-point, searched from several starting structures in PBEsol, corrected for its size, and set against HSE06's band edges, with the energies of the states that are stable or nearly so from a larger supercell of 128 atoms", "program": "VASP 6.6.1 for the supercells and the alignment of the band edges, and our DFT code for the host's permittivities, gap in HSE06 and competing phases, with our own scripts for the search, the relaxations and the size correction", "known_error": "As it's run here, 23 levels of single acceptors were 0.20 eV from measured ones on average, or 48% of their mean depth, and mostly too deep. It gave no value for 1 more, which may be the harder ones. The tests of the method as it's run here weren't blind: the calculation, and our rules for which values count, were refined after results on those cases had been seen, though nothing was fitted to them. With earlier builds and no larger supercell, a blind test missed our pass mark on 15 acceptors, whose depths were 0.20 eV from measured ones on average (75% of the mean depth), and mostly too large. Localised holes have come out as much as 0.8 eV too deep, which for Zn in Ga₂O₃ was 108% of the measured depth. Formation energies were checked only for 8 interstitial 3d metals in Si, and were 0.43 eV (16%) from measured ones on average, and mostly too low.", "formation_energies": "They are VASP's, all raised by 0.01 eV, which is our DFT code's difference from it on single points at a charge of −1, each with its own elements. That is because VASP's PAW files here are lighter."}, "values": {"host_band_gap_in_HSE06_eV": 2.28, "stable_charges": [0, -1], "further_charges_may_be_stable": true, "transition_levels": [{"charges": "0/-1", "rests_on": "the carrier's orbital in the distorted cell without it, which avoids self-interaction", "above_valence_band_eV": 0.49, "below_conduction_band_eV": 1.79}], "formation_energy_with_fermi_level_at_valence_band_top_eV": {"+1": 2.35, "0": 1.48, "-1": 1.97}, "formation_energy_with_fermi_level_in_mid_gap_eV": 0.83, "growth_for_these_energies": {"favours_the_defect": "most", "chemical_potentials_from_elements_at_0_K_eV": {"Mg": -1.25, "Al": -1.31}, "in_equilibrium_with": ["solid MgP₄ from the Materials Project", "solid Mg₃P₂ from the Materials Project"]}, "unpaired_electrons": {"0": 1, "-1": 0}}, "bader_charges": {"method": "Bader's partition of r²SCAN's density in our DFT code, on VASP's structures and spins, in units of e. They are usually much smaller than formal charges.", "by_the_cell's_charge": {"−1": {"guest": 1.61, "atom_that_it_replaces": 2.21, "nearest_neighbours": [{"element": "P", "count": 4, "mean_charge": -2.23, "in_the_perfect_crystal": -2.21}]}}}, "second_code": {"method": "Our DFT code repeated the stable states in r²SCAN as single points on VASP's structures and spins, with its own PAW files and its own energies of the elements. It then searched each for a lower electronic state, with the spin free and the atoms held. The structures, the band edges, any change in a larger supercell and any hydrogen-like estimate are taken from the first calculation, so those aren't checked. For a localised carrier only the closed shell at its structure was repeated, since its energy is taken from that.", "levels_above_valence_band": {"(0/−1)": {"VASP_eV": 0.49, "dft_eV": 0.48, "difference_as_percent_of_the_gap": -0.4}}, "formation_energy_from_the_elements_in_mid_gap": {"VASP_eV": 0.88, "dft_eV": 0.89, "difference_as_percent": 1.6}, "search_by_charge": {"−1": "It found no state more than 0.05 eV lower."}}}, "HSE06": {"method": {"name": "HSE06 supercell at one k-point, with the atoms relaxed from where r²SCAN left them after a search in PBEsol, and corrected for its size, with r²SCAN's changes of energy in a larger supercell of 128 atoms", "program": "Our DFT code, after the semilocal runs in VASP 6.6.1, with our own scripts for the search, the relaxations and the size correction", "known_error": "As it's run here, 22 levels of single acceptors were 0.12 eV from measured ones on average, or 29% of their mean depth. It gave no value for 2 more, which may be the harder ones. The tests of the method as it's run here weren't blind: the calculation, and our rules for which values count, were refined after results on those cases had been seen, though nothing was fitted to them. It usually binds a localised hole less deeply than the study in r²SCAN does."}, "values": {"host_band_gap_eV": 2.28, "stable_charges": [0, -1], "further_charges_may_be_stable": true, "transition_levels": [{"charges": "0/-1", "above_valence_band_eV": 0.4, "below_conduction_band_eV": 1.88, "doubt": "Its hole may be widely spread, which in so small a cell makes it too deep"}]}}, "DD-RSH-CAM": {"method": {"name": "DD-RSH-CAM supercell at one k-point, with the atoms relaxed from where r²SCAN left them after a search in PBEsol, and corrected for its size, with r²SCAN's changes of energy in a larger supercell of 128 atoms", "program": "Our DFT code, after the semilocal runs in VASP 6.6.1, with our own scripts for the search, the relaxations and the size correction", "known_error": "As it's run here, 20 levels of single acceptors were 0.53 eV from measured ones on average, or 122% of their mean depth, and mostly too deep. We count that as a miss. It gave no value for 4 more, which may be the harder ones. The tests of the method as it's run here weren't blind: the calculation, and our rules for which values count, were refined after results on those cases had been seen, though nothing was fitted to them. Localised holes have come out over 1 eV too deep, which for Li in MgO is over 150% of the measured depth."}, "values": {"stable_charges": null, "transition_levels": null}}}, "agreement": "The functionals r²SCAN and HSE06 agree that this defect can turn negative (an acceptor level), and that it is stable at a charge of 0 and −1. A level counts here however deep it is, and needn't dope the crystal. Further charges may be stable in each. The defect has no settled list of charges in DD-RSH-CAM. The one level that can be compared is (0/−1): r²SCAN and HSE06 put it 21% and 18% of the way up their gaps, and differ by 3% of the gap. Levels that aren't settled in DD-RSH-CAM are left out of this comparison, and may differ more. These results aren't independent: the hybrids start from r²SCAN's structures and spins, or from each other's, and try no other charge, and r²SCAN takes HSE06's band edges.", "formation_energy_from_the_elements_in_mid_gap": {"about": "The guest comes from its element at 0 K, and any atom that it replaces returns to its own, so no compound limits their chemical potentials. The Fermi level is in the middle of HSE06's gap, and each method has its own lowest charge there. The elements have r²SCAN's structures and magnetic orders in each method, but for weak moments and moves worth under 0.05 eV, and any change that r²SCAN found in a larger supercell is added in each. Unless it's noted otherwise, the r²SCAN and rev-vdW-DF2 values are VASP's, shifted by our DFT code's difference from it on single points in r²SCAN. The HSE06 value comes from the same code and supercells as its levels, with no dispersion forces. The rev-vdW-DF2 value comes from single points in VASP on r²SCAN's structures and spins, at each charge within 0.5 eV of the lowest in r²SCAN. HSE06's and rev-vdW-DF2's formation energies haven't been checked against measurements.", "r²SCAN": {"program": "VASP, shifted towards our DFT code", "charge": -1, "energy_eV": 0.89}, "HSE06": {"program": "our DFT code", "charge": -1, "energy_eV": 0.95, "by_charge_with_fermi_level_at_valence_band_top_eV": {"0": 1.7, "−1": 2.1}}, "rev-vdW-DF2": {"program": "VASP, shifted towards our DFT code", "charge": -1, "energy_eV": 0.89}, "agreement": {"on_the_sign": "they agree", "spread_eV": 0.06, "spread_as_percent_of_the_mean_size": 7}}, "explaining_quantities": {"about": "These are for the first supercell, and the charges that came out stable, except those whose energy is only an estimate. Each functional relaxes from the last one's structure, and stops once it's predicted to gain under 8 meV more (16 in r²SCAN, after its first step), so distances may be a few hundredths of an Å off its own minimum, or still the last one's. One k-point can split bonds that should be equal, by as much as 6% for a soft centre in a narrow gap, and so a splitting of that size doesn't show a real distortion. A guest's move off its site may be false too. Orbitals are Kohn–Sham ones at the supercell's one k-point, which misses the band edges, and count from that functional's own valence-band top with no correction for the cell's charge, so they aren't transition levels. The nearest atoms needn't all be bonded.", "host_band_edges_on_r²SCAN's_structure_with_the_mean_potentials_aligned": {"r²SCAN": {"valence_band_top_eV": 0.0, "conduction_band_bottom_eV": 1.93}, "HSE06": {"valence_band_top_eV": -0.3, "conduction_band_bottom_eV": 1.98}}, "host_static_permittivity_in_r²SCAN_principal_values": [9.5, 9.5, 9.5], "r²SCAN": {"moments_and_shares": "within VASP's atomic spheres", "nearest_atoms_of_the_replaced_atom_Å": {"P": [2.37, 2.37, 2.37, 2.37]}, "by_charge": {"0": {"nearest_atoms_Å": {"P": [2.44, 2.45, 2.48, 2.69]}, "guest_off_its_site_Å": 0.08, "largest_move_of_a_host_atom_Å": 0.24, "percent_of_the_trapped_carrier_on_the_guest": 3}, "-1": {"no_atom_moved_in_this_functional": true, "nearest_atoms_Å": {"P": [2.46, 2.46, 2.46, 2.47]}, "guest_off_its_site_Å": 0.0, "largest_move_of_a_host_atom_Å": 0.09, "the_cell's_moment_μB": 0, "highest_filled_orbital": {"eV": 0.11, "percent_on_the_guest": 2}, "lowest_empty_orbital": {"eV": 2.56, "percent_on_the_guest": 1}}}}, "HSE06": {"moments_and_shares": "Hirshfeld's and Voronoi's, in our DFT code", "nearest_atoms_of_the_replaced_atom_Å": {"P": [2.37, 2.37, 2.37, 2.37]}, "by_charge": {"0": {"nearest_atoms_Å": {"P": [2.45, 2.46, 2.53, 2.53]}, "guest_off_its_site_Å": 0.0, "largest_move_of_a_host_atom_Å": 0.16, "the_cell's_moment_μB": 1, "moment_on_the_guest_μB": 0.05, "highest_filled_orbital": {"eV": -0.08, "percent_on_the_guest": 1}, "lowest_empty_orbital": {"eV": 0.49, "percent_on_the_guest": 6}}, "-1": {"no_atom_moved_in_this_functional": true, "nearest_atoms_Å": {"P": [2.46, 2.46, 2.46, 2.47]}, "guest_off_its_site_Å": 0.0, "largest_move_of_a_host_atom_Å": 0.09, "the_cell's_moment_μB": 0, "highest_filled_orbital": {"eV": 0.05, "percent_on_the_guest": 4}, "lowest_empty_orbital": {"eV": 2.94, "percent_on_the_guest": 1}}}}, "DD-RSH-CAM": {"moments_and_shares": "Hirshfeld's and Voronoi's, in our DFT code", "nearest_atoms_of_the_replaced_atom_Å": {"P": [2.37, 2.37, 2.37, 2.37]}, "by_charge": {"0": {"is_settled": false, "nearest_atoms_Å": {"P": [2.45, 2.45, 2.53, 2.53]}, "guest_off_its_site_Å": 0.0, "largest_move_of_a_host_atom_Å": 0.16, "the_cell's_moment_μB": 1, "moment_on_the_guest_μB": 0.05, "highest_filled_orbital": {"eV": -0.08, "percent_on_the_guest": 1}, "lowest_empty_orbital": {"eV": 0.76, "percent_on_the_guest": 6}}, "-1": {"is_settled": false, "no_atom_moved_in_this_functional": true, "nearest_atoms_Å": {"P": [2.46, 2.46, 2.46, 2.47]}, "guest_off_its_site_Å": 0.0, "largest_move_of_a_host_atom_Å": 0.09, "the_cell's_moment_μB": 0, "highest_filled_orbital": {"eV": 0.05, "percent_on_the_guest": 4}, "lowest_empty_orbital": {"eV": 3.14, "percent_on_the_guest": 1}}}}}, "structure": {"host": {"relaxed_in": "r²SCAN", "relaxed_by": "our DFT code", "cell": {"a": 5.478}, "sites": [["Al", "4a", 0, 0, 0], ["P", "4c", 0.25, 0.25, 0.25]], "starting_structure": "a measured one from the Crystallography Open Database"}, "defect_in_r²SCAN": {"supercell_vectors_Å": [[-8.218, 0.0, 8.218], [0.0, 8.218, 8.218], [-8.218, 8.218, 0.0]], "the_16_nearest_atoms_from_the_guest_by_charge_Å": {"0": [["P", 1.49, 1.36, 1.37], ["P", -1.38, 1.36, -1.5], ["P", -1.38, -1.52, 1.38], ["P", 1.55, -1.57, -1.55], ["Al", -2.69, 2.68, -0.07], ["Al", 0.07, 2.68, 2.68], ["Al", -2.7, -0.05, 2.7], ["Al", 0.02, 2.71, -2.78], ["Al", 2.78, 2.71, -0.03], ["Al", 2.79, -0.04, 2.71], ["Al", -2.71, -0.04, -2.79], ["Al", 0.04, -2.8, 2.72], ["Al", -2.72, -2.8, -0.05], ["Al", 2.79, 0.03, -2.79], ["Al", 2.81, -2.82, 0.0], ["Al", 0.0, -2.82, -2.81]], "-1": [["P", 1.42, -1.41, -1.43], ["P", -1.43, -1.41, 1.42], ["P", 1.42, 1.43, 1.42], ["P", -1.42, 1.43, -1.42], ["Al", 2.73, 0.03, 2.73], ["Al", 2.74, -2.73, -0.03], ["Al", -0.03, -2.74, 2.74], ["Al", -2.74, 0.03, -2.74], ["Al", 2.73, 2.74, 0.02], ["Al", -2.74, 2.74, -0.02], ["Al", 0.02, 2.74, 2.73], ["Al", 0.02, -2.73, -2.74], ["Al", -0.02, 2.74, -2.74], ["Al", -2.74, -2.74, 0.02], ["Al", -2.74, -0.02, 2.74], ["Al", 2.74, -0.02, -2.74]]}}}, "notes": {"on all the methods": ["Charges from +1 to −1 were calculated, in a supercell of 54 atoms whose images lie 11.6 Å apart. There, at one mean-value k-point, away from Γ, VASP relaxed 28 defect structures with PBEsol, and then, with r²SCAN, the best at each charge that the defect held. A relaxation stops, often at its first step in the second functional, once it is predicted to gain under 4 meV more in the first or 8 meV in the second (16 after its first step), and that gain is counted. One that runs out of steps may have up to 50 meV left. The size correction (after Kumagai and Oba) uses a static permittivity of 9.5. Of the structures in PBEsol, 16 began from random distortions, at charges of 0 and −1, and nine of these came to no usable end. Where PBEsol left other forms near the best there, the lowest few were relaxed in r²SCAN too. Last, two in PBEsol began from the best structure of a nearby charge. That stage found no clearly lower state that is counted.", "Every value leaves out spin–orbit coupling, which in r²SCAN narrows the host's gap by 0.02 eV (1%).", "The host was relaxed with its symmetry kept. On a coarser k-mesh that both codes took, VASP's gap with the supercell's PAW files differs from our DFT code's in HSE06 by +0.004 eV (+0.2%), and in DD-RSH-CAM by +0.014 eV (+0.6%).", "DD-RSH-CAM's share of exact exchange comes from the electronic permittivity in r²SCAN, and wasn't made self-consistent. Fitted to the screening in the random-phase approximation on r²SCAN's bands, its inverse range is 1.23 Å⁻¹.", "The search can still miss a lower structure. In 91 settled defects of a random sample, twelve further random starting structures at each charge that they held lowered the least energy at some Fermi level by over 0.1 eV in 11, in r²SCAN's first supercell. The median of those falls was 0.4 eV (17% of the gap), and the largest 1.9 eV. Counting unstable charges too, 27 of 424 states fell by over 0.1 eV. This record's values include no such further random structures.", "To scale any error here, 0.1 eV is 4.4% of this crystal's gap in HSE06. The tests and other runs of ours that the methods' notes cite mostly used earlier builds of the programs."], "on r²SCAN": ["Aligned by the mean electrostatic potential, HSE06's valence-band top lies 0.30 eV below r²SCAN's, and its conduction-band bottom 0.05 eV above r²SCAN's, whose gap is 1.93 eV with the supercell's settings. Unless it is said below, a deep level stays put while those edges move, so its depth changes by that edge's shift.", "With r²SCAN, VASP also relaxed the states that are stable or nearly so in a larger supercell, of 128 atoms whose images lie 15.5 Å apart, and corrected them likewise. That changed their energies by +0.03 eV at 0, +0.09 eV at 0 with the hole trapped and −0.04 eV at −1. The results include those changes, while the structures are the first cell's. Any other charge takes the change of the nearest one that was repeated without a trapped carrier. Counting from the valence-band top, the first cell alone gave (0/−1) at 0.63 eV. A still larger cell might move (0/−1) by up to as much again, either way.", "At the level (0/−1) the hole is localised on a single P (one with 3 Al and 1 Mg neighbours), though it is at the point of spreading. Its energy is taken from the orbital that it empties, in the distorted cell with that orbital filled, since r²SCAN would spread it out, and moves with the valence-band top from r²SCAN to HSE06. It isn't known whether the defect can turn positive, since no starting structure put a second hole into the first one's distortion.", "At a charge of −1, it has 4 P at 2.46 Å, where Al had 4 P at 2.37 Å. At a charge of 0 the defect has the localised hole. 40% of its orbital is on one P, with 26% in all on two more P nearby. The first P's 3 bonds to Al, of 2.33 Å, lengthen by 0.04 Å, and its bond to Mg, of 2.46 Å, lengthens by 0.23 Å. The P moves 0.19 Å relative to those neighbours.", "The following capture's numbers are only for information, and aren't settled, since the carrier is loosely trapped, and in an earlier test in GaN such a one's emission came out 0.8 eV too low, or 23% of its gap. At a charge of 0 the defect can capture an electron from the conduction-band bottom, which frees 1.79 eV. Its luminescence isn't settled, since its relaxation energy depends too much on the supercell, so these numbers are only for information. The atoms then move, by 1.5 amu^½ Å in mass-weighted distance, and give 0.21 eV to phonons, so the emission peaks at 1.57 eV. That relaxation includes its change of −0.20 eV from the first supercell to the larger one in r²SCAN. Of the first supercell's 0.41 eV, 0.08 eV is the correction for the cell's size, mostly for the ions' polarisation beyond it. The motion and its forces are only those within the cell. By the forces that set off that motion, the phonons' mean energy is 41 meV, and so the Huang–Rhys factor is 5.2. That makes the band 0.22 eV wide at half its height in the cold, and 0.27 eV at 300 K. The two states' parabolas cross 2.9 eV up, which is the classical barrier to capture without light. Any error in HSE06's gap passes into these energies.", "With the Fermi level less than 0.31 eV below the conduction-band bottom its energy is below zero, so it would form until it had pushed the Fermi level back.", "In GaN, two holes that spread as far over their neighbours as this one still came out about 0.2 eV too deep, or 6% of its gap, in the larger supercell.", "The chemical potentials rest on energies at 0 K in r²SCAN, by our DFT code, of the elements, the host and any competing phases, each relaxed within its symmetry and searched for lower magnetic states in small cells. Those phases were picked from lists of known and predicted crystals by earlier calculations and learned potentials' estimates, so one may have been missed. Unmeasured cells that seem to be only the host with a little of the guest weren't counted.", "Only the nearest neighbours are listed, so longer bonds may be left out."], "on HSE06": ["Our DFT code then relaxed the perfect cell and four of the defect's structures in HSE06, on the same lattice. The perfect cell's atoms hardly moved. The valence-band top is the perfect cell's highest level, moved by HSE06's step from its k-point to the true top, and the gap of 2.3 eV is HSE06's by our DFT code.", "A carrier is widely spread in the hybrid. In so small a cell such a hole's exchange with itself and the size correction tend to make its level too deep, and it may really be shallow.", "At each structure's end our DFT code searched for a lower electronic state, with the net spin free. The atoms were held in that search, so it can miss a state that is lower only once they have moved. For the states that count it found none more than 0.03 eV lower.", "With r²SCAN, VASP also relaxed the states that are stable or nearly so in a larger supercell, of 128 atoms whose images lie 15.5 Å apart, and corrected them likewise. That changed their energies by +0.09 eV at 0 and −0.04 eV at −1. HSE06 wasn't run in that cell, and its energies at those charges are given the same changes. A still larger cell might move a level by up to as much again, either way. Any other charge takes the change of the nearest one that was repeated without a trapped carrier. Where its own hole is spread and not trapped, that state takes the change of the one without it.", "As the Fermi level rises through the gap, the defect's charge goes from 0 to −1. (0/−1) lies 0.40 eV above the valence-band top and 1.88 eV below the conduction-band bottom. No positive state was found to be stable in the gap (but no starting structure put a second hole into the first one's distortion).", "Counting from the valence-band top, the study from r²SCAN's energies, in the same gap, has (0/−1) at 0.49 eV. That study's energy at a charge of 0 isn't plain r²SCAN's, whose self-interaction tends to spread a carrier. The trapped hole's energy is taken from its orbital, as calculated in the same structure without that carrier.", "At a charge of −1, it has 4 P at 2.46 Å, where Al had 4 P at 2.37 Å. At a charge of 0, with one unpaired electron and 55% of the atoms' spin on three P, it has 4 P at 2.45 to 2.53 Å, where Al had 4 P at 2.37 Å.", "At a charge of +1 it can rearrange, but the best such structure that was found misses being stable by 0.76 eV where it comes nearest: it has 4 P at 2.39 to 2.70 Å, where Al had 4 P at 2.37 Å, and lies 0.7 Å off the site, and one P atom has moved 1.0 Å off its site, and two P have formed a bond of 2.37 Å.", "The defect's own relaxation in HSE06 gained 0.01 eV at +1, 0.02 eV at 0 and 0.00 eV at −1. At a charge of 0 a carrier has a wide orbital, which in so small a cell gains up to 0.12 eV too much by exchange with itself, so it may be bound that much less. With self-interaction taken out, the study in r²SCAN traps a hole 0.49 eV from the valence-band top, at a charge of 0. Methods can differ by half an eV or more on such a carrier, even on one structure.", "The following capture's numbers are only for information, and aren't settled, since a carrier has a wide orbital, which so small a cell confines. At a charge of 0 the defect can capture an electron from the conduction-band bottom, which frees 1.88 eV. The atoms then move, by 1.0 amu^½ Å in mass-weighted distance, and give 0.19 eV to phonons, so the emission peaks at 1.70 eV. Of that relaxation, 0.04 eV is the correction for the cell's size, mostly for the ions' polarisation beyond it. The motion and its forces are only those within the cell. By the forces that set off that motion, the phonons' mean energy is 44 meV, and so the Huang–Rhys factor is 4.2. That makes the band 0.21 eV wide at half its height in the cold, and 0.26 eV at 300 K. The two states' parabolas cross 3.9 eV up, which is the classical barrier to capture without light. Any error in HSE06's gap passes into these energies.", "Only the nearest neighbours are listed, so longer bonds may be left out."], "on DD-RSH-CAM": ["Our DFT code then relaxed the perfect cell and four of the defect's structures in DD-RSH-CAM, on the same lattice. The perfect cell's atoms hardly moved. The valence-band top is the perfect cell's highest level, moved by DD-RSH-CAM's step from its k-point to the true top, and the gap of 2.5 eV is DD-RSH-CAM's by our DFT code. DD-RSH-CAM's share of exact exchange falls from 100% at short range to 14% at long range, which is the inverse of the crystal's electronic permittivity, and is half way between at 0.4 Å.", "At each structure's end our DFT code searched for a lower electronic state, with the net spin free. The atoms were held in that search, so it can miss a state that is lower only once they have moved. For the states that count it found none more than 0.03 eV lower.", "With r²SCAN, VASP also relaxed the states that are stable or nearly so in a larger supercell, of 128 atoms whose images lie 15.5 Å apart, and corrected them likewise. That changed their energies by +0.09 eV at 0 and −0.04 eV at −1. DD-RSH-CAM wasn't run in that cell, and its energies at those charges are given the same changes. A still larger cell might move a level by up to as much again, either way. Any other charge takes the change of the nearest one that was repeated without a trapped carrier. Where its own hole is spread and not trapped, that state takes the change of the one without it.", "Its levels in DD-RSH-CAM aren't settled, since at a charge of 0 a carrier has a wide orbital, which in so small a cell gains up to 0.2 eV too much by exchange with itself.", "Counting from the valence-band top, the study from r²SCAN's energies, in HSE06's gap of 2.3 eV, has (0/−1) at 0.49 eV. That puts (0/−1) 1.79 eV below HSE06's conduction-band bottom. That study's energy at a charge of 0 isn't plain r²SCAN's, whose self-interaction tends to spread a carrier. The trapped hole's energy is taken from its orbital, as calculated in the same structure without that carrier.", "These further numbers aren't settled. By DD-RSH-CAM's own states, at +1, 0 and −1, (0/−1) lies 0.53 eV above the valence-band top. The energy of so spread a hole depends on the cell. At its one k-point, the perfect crystal's highest filled level lies 0.12 eV below the valence-band top, and the hole gains up to 0.24 eV by exchange with itself."]}, "run_times": ["HSE06 single point, with a search for lower states, in our DFT code, 2 runs (54 atoms): 40 to 66 s each on 8 vCPUs (AMD EPYC, Intel Xeon).", "HSE06 relaxation, with a search for lower states, in our DFT code, 5 runs (54 atoms): 26 to 281 s each on 8 vCPUs (AMD EPYC, Intel Xeon).", "HSE06 band edges of the host in our DFT code (2 atoms): 4 s on 16 vCPUs (AMD EPYC).", "DD-RSH-CAM single point, with a search for lower states, in our DFT code (54 atoms): 87 s on 8 vCPUs (AMD EPYC).", "DD-RSH-CAM relaxation, with a search for lower states, in our DFT code, 5 runs (54 atoms): 34 to 400 s each on 8 vCPUs (AMD EPYC, Intel Xeon).", "DD-RSH-CAM band edges of the host in our DFT code (2 atoms): 5 s on 16 vCPUs (AMD EPYC).", "HSE06 single point of a reference in our DFT code, 2 runs (1 to 2 atoms): 11 to 17 s each on 8 vCPUs (AMD EPYC).", "r²SCAN single point, with a search for lower states, in our DFT code, 3 runs (54 atoms): 15 to 34 s each on 8 vCPUs (AMD EPYC, Intel Xeon).", "r²SCAN single point of a reference in our DFT code, 2 runs (1 to 2 atoms): 3 s each on 8 vCPUs (AMD EPYC)."]}